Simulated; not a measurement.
{"material": "amorphous Al₇₉B₂₁ oxide", "family": "silicate glasses and oxynitrides", "design": {"base": "Al", "second": "B", "second_percent": 21, "third": null, "third_percent": 0, "fourth": null, "fourth_percent": 0, "nitrogen": 0}, "nominal_atomic_percent": {"Al": 31.6, "B": 8.4, "O": 60.0}, "method": "The learned potential PET-MAD-S 1.6 cooled 6 melts of about 100 atoms (starting temperature 3400 to 4000 K) at 93 to 110 K/ps, with its pressure corrected to DFT's, to 45% of their starting temperature, and then to 300 K in a few ps. r²SCAN+rVV10 then relaxed each glass's atoms and volume at 0 K. Springs kept the hot anions from pairing. So fast a quench leaves more disorder than a real glass has, and the composition may really crystallise or unmix. VASP then calculated the cells in r²SCAN+rVV10 at one k-point, without spin. A learned potential proposes how the ions follow a strain or a field, and directions in which it slides are pinned. That can leave one cell's modulus a fifth too high. The moduli are Voigt's averages, an upper bound. Neighbours are counted within 1.32 times the cation's usual distance to its three nearest anions, and their means are over the cations. The mean bond length averages each kind of bond's median. The formation energy is from the elements' crystals and molecules, with no correction. The electrons' responses are plain r²SCAN's. The spectrum is of independent electrons on a finer mesh, with the empty bands raised by HSE06's shift. Tauc's line is fitted where α is 30,000 to 200,000 per cm, and no gap is given where it ends well below the cells' lowest transitions. The index is at 633 nm, from ε∞ in a finite field, with that spectrum's dispersion.", "check_against_measurements": {"summary": "Against measurements on dense films and bulk glasses of oxides and oxynitrides, this method's mean error, and its root-mean-square error in a change, were: density 1% low and 5% (45 cases); Young's modulus 18% low and 21% (29 cases); index 1% high and 3% (34 cases); dielectric constant κ 3% low and 37% (76 cases); Tauc gap 13% low and 23% (31 cases, and 1 with no value). Over amorphous materials of all sorts, they were 1% high and 2% for 50 bond lengths, and 1% high and 13% for 53 coordination numbers. No formation energy or thermal conductivity was compared.", "properties": {"density": {"bar": "met", "least_change_taken_as_resolved": "12%"}, "Young's modulus": {"bar": "missed, with an error in a change of 21% (23% among films), against a bar of 11% and 64% for predicting no change", "least_change_taken_as_resolved": "26%"}, "refractive index": {"bar": "missed, with an error in a change of 4.1% among films, against a bar of 3.5% and 19% for predicting no change", "least_change_taken_as_resolved": "7%"}, "dielectric constant κ": {"bar": "missed, with an error in a change of 37% (45% among films), against a bar of 15% and 90% for predicting no change", "least_change_taken_as_resolved": "45%"}, "Tauc gap": {"bar": "missed, with an error in a change of 23%, against a bar of 9% and 39% for predicting no change", "least_change_taken_as_resolved": "26%"}, "mean bond length": {"bar": "missed, with an error in a change of 2.7% among films, against a bar of 2% and 22% for predicting no change", "least_change_taken_as_resolved": "4%"}, "mean coordination number": {"bar": "missed, with an error in a change of 13% (15% among films), against a bar of 10% and 69% for predicting no change", "least_change_taken_as_resolved": "17%"}}}, "density_g_per_cm3": {"mean": 2.999, "standard_error": 0.048, "cells": 6}, "youngs_modulus_gpa": {"mean": 147.091, "standard_error": 7.52, "cells": 6}, "refractive_index": {"mean": 1.639, "standard_error": 0.004, "cells": 4}, "static_dielectric_constant": {"mean": 7.142, "standard_error": 0.138, "cells": 4}, "tauc_gap_ev": {"mean": 5.951, "standard_error": 0.033, "cells": 4}, "mean_coordination": {"mean": 4.354, "standard_error": 0.042, "cells": 6}, "mean_bond_length_angstrom": {"mean": 1.755, "standard_error": 0.005, "cells": 6}, "formation_energy_ev_per_atom": {"mean": -3.063, "standard_error": 0.009, "cells": 6}, "neighbours": {"Al": {"O": {"number": 4.637, "median_distance_angstrom": 1.819}}, "B": {"O": {"number": 3.28, "median_distance_angstrom": 1.409}}, "O": {"Al": {"number": 2.447, "median_distance_angstrom": 1.819}, "B": {"number": 0.456, "median_distance_angstrom": 1.409}}}, "spectrum": {"note": "Near and below the gap it includes the defect states that so fast a quench leaves.", "photon_energy_ev": [5.0, 5.5, 6.0, 6.5, 7.0, 7.5, 8.0, 8.5, 9.0], "epsilon_2": [0.0, 0.008, 0.023, 0.086, 0.194, 0.334, 0.552, 0.778, 0.999]}, "notes_on_the_results": {"remarks": ["HSE06's highest filled and lowest empty levels at Γ, which may be a defect's, lie 5.47, 5.88, 5.43, 5.57 eV apart in the cells. It puts the six levels on each side of the gap 1.15 eV further apart, on average, than r²SCAN does.", "Tauc's line is fitted to the cells' mean r²SCAN spectrum of independent electrons, raised by that much, where α is 30,000 to 200,000 cm⁻¹. α first reaches 10,000 cm⁻¹ at 6.35 eV and 100,000 cm⁻¹ at 7.85 eV.", "The cells' own indices are 1.639, 1.646, 1.643, 1.627, and those cells' mean density is 2.933 g/cm³."]}, "run_times": ["melt and quench on the learned potential PET-MAD-S 1.6, 6 runs (100 atoms): 6,317 to 7,659 s each on 4 vCPUs (AMD EPYC).", "r²SCAN+rVV10 relaxation in VASP, 6 runs (100 atoms): 171 to 390 s each on 16 vCPUs (AMD EPYC, Intel Xeon).", "r²SCAN response to a field in VASP, 4 runs (100 atoms): 382 to 1,039 s each on 16 vCPUs (AMD EPYC, Intel Xeon).", "r²SCAN+rVV10 force constants in VASP, 4 runs (100 atoms): 320 to 530 s each on 16 vCPUs (AMD EPYC, Intel Xeon).", "r²SCAN+rVV10 elastic constants in VASP, 6 runs (100 atoms): 412 to 777 s each on 16 vCPUs (AMD EPYC, Intel Xeon).", "HSE06 levels in VASP, 4 runs (100 atoms): 84 to 112 s each on 16 vCPUs (AMD EPYC, Intel Xeon).", "r²SCAN optical spectrum in VASP, 4 runs (100 atoms): 263 to 402 s each on 16 vCPUs (AMD EPYC, Intel Xeon)."]}